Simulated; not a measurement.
{"formula": "CeS", "space_group": "Fm-3m", "property": "the elastic constants, and the bulk, shear and Young's moduli", "method": {"name": "small strains, starting from the crystal as relaxed in r²SCAN", "program": "our DFT code", "run_in": "r²SCAN", "as_run": ["Our DFT code strained the relaxed crystal, in r²SCAN."], "in_general": "The cell is strained slightly along each independent direction, its atoms are relaxed, and the elastic constants are read from the stresses, in the ground state's own method and magnetic order. The moduli are Hill's means for a dense polycrystal at 0 K. They say how a perfect crystal gives at first, and nothing of when it yields or breaks. Our DFT code, VASP or ABINIT gives the forces and stresses, and our own scripts fit the constants to them. Outside our DFT code they also relax the atoms, and they correct VASP's stress for its cutoff.", "caveats": ["The ground state's runs didn't search the filling of the open d or f shell, so a state of lower energy, perhaps with a gap, may have been missed."]}, "notes": ["Our DFT code strained the relaxed crystal, in r²SCAN."], "caution": "Some of these results are doubtful; see the notes after them.", "values": {"bulk_modulus_in_GPa": 75, "shear_modulus_in_GPa": 45, "Young's_modulus_in_GPa": 112}, "structure": {"cell": {"a": 5.808}, "sites": [["Ce", "4a", 0, 0, 0], ["S", "4b", 0.5, 0.5, 0.5]], "relaxed_in": "r²SCAN", "starting_structure": "a measured one from the Crystallography Open Database"}, "notes_on_the_results": {"notes": ["Elastic constants in GPa (atoms relaxed under strains of about 2%, averaged over magnetic domains): C₁₁ = 196, C₁₂ = 14.6, C₄₄ = 26.8.", "A polycrystal, by Hill's mean: bulk modulus 75.2 GPa, shear modulus 44.9 GPa, Young's modulus 112 GPa, Poisson's ratio 0.25. The crystal is so anisotropic that the mean is only a rough guide, since Reuss's and Voigt's bounds put the shear modulus between 37.3 and 52.4 GPa."]}, "run_times": {"this_calculation": ["Our DFT code, r²SCAN relaxation in a fixed cell for the elastic constants, 5 runs (8 atoms, 12×12×12 k-mesh, spin-polarised): from 61 s (1 step) to 9.1 min (3 steps) on 16 vCPUs, summing to 19 min."]}}